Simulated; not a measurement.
{"formula": "TaMoFe4", "space_group": "F-43m", "property": "magnetocrystalline anisotropy and orbital moments", "method": {"name": "r²SCAN with spin–orbit coupling, by second variation with a local stand-in for r²SCAN's exchange–correlation kernel in the spins' response", "program": "dft", "known_error": "We haven't tested its orbital moments against measurements."}, "notes": ["Orbital moments are means over a site's atoms, within atomic spheres, in second variation, and positive where parallel to the atom's spin.", "The finest k-mesh has 512 points, with 56 empty bands and a smearing of 0.1 eV.", "The remaining notes are on the crystal's structure and ground state.", "r²SCAN puts the magnetic metals Cr, Fe and Co too low in energy beside many of their compounds, so one that has been made can seem unstable, most of all where that element is among its competing phases.", "r²SCAN can give a metal moments that are too large, or that the real one lacks, and can choose the wrong order."], "values": {"anisotropy_constant_MJ_per_m3": null, "spin_magnetisation_T": 1.43, "orbital_moments_μB": {"spins along a": {"Mo": -0.021, "Fe": 0.046}}}, "structure": {"cell": {"a": 6.82}, "sites": [["Ta", "4a", 0, 0, 0], ["Mo", "4c", 0.25, 0.25, 0.25], ["Fe", "16e", 0.6247, 0.6247, 0.6247]], "relaxed_in": "r²SCAN", "starting_structure": "a calculated one from the Alexandria database"}, "ground_state": {"method": "r²SCAN", "program": "dft", "energy_above_hull_meV_per_atom": 77, "magnetic_order": "ferromagnetic"}, "notes_on_the_results": {"notes": ["Spin–orbit coupling is added to the collinear state by second variation. In r²SCAN the spin moments within atomic spheres are Ta −0.26, Mo 0.43, Fe 2.52 μB.", "The crystal and its order are cubic, so to second order in the coupling no direction is favoured. The fourth-order constant that is left isn't calculated. In a metal it is usually some hundredths of a MJ/m³, but can be much more where an atom has a large orbital moment."]}, "run_times": {"this_property": ["r²SCAN single point with force-theorem magnetic anisotropy (6 atoms, 8×8×8 k-mesh, spin-polarised): 62 s on 4 vCPUs (Intel Xeon)."]}}